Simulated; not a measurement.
{"formula": "KCl", "space_group": "Fm-3m", "property": "the elastic constants, and the bulk, shear and Young's moduli", "method": {"name": "small strains, starting from the crystal as relaxed in revTPSS", "program": "VASP 6.6.1", "run_in": "revTPSS", "as_run": ["VASP strained the relaxed crystal, in revTPSS."], "in_general": "The cell is strained slightly along each independent direction, its atoms are relaxed, and the elastic constants are read from the stresses, in the ground state's own method and magnetic order. The moduli are Hill's means for a dense polycrystal at 0 K. They say how a perfect crystal gives at first, and nothing of when it yields or breaks. Our DFT code, VASP or ABINIT gives the forces and stresses, and our own scripts fit the constants to them. Outside our DFT code they also relax the atoms, and they correct VASP's stress for its cutoff."}, "notes": ["VASP strained the relaxed crystal, in revTPSS."], "structure": {"cell": {"a": 6.364}, "sites": [["K", "4a", 0, 0, 0], ["Cl", "4b", 0.5, 0.5, 0.5]], "relaxed_in": "revTPSS", "starting_structure": "a measured one from the Crystallography Open Database"}, "values": {"bulk_modulus_in_GPa": 16, "shear_modulus_in_GPa": 9, "Young's_modulus_in_GPa": 23}, "notes_on_the_results": {"notes": ["Elastic constants in GPa (atoms relaxed under strains of about 1%): C₁₁ = 36.1, C₁₂ = 5.7, C₄₄ = 6.4.", "A polycrystal, by Hill's mean: bulk modulus 15.9 GPa, shear modulus 9.1 GPa, Young's modulus 22.9 GPa, Poisson's ratio 0.26."]}, "run_times": {"this_calculation": ["The learned potential PET-OMat, finite-difference Hessian to precondition DFT's relaxation, 2 runs (2 atoms): 1 to 2 s each on 4 vCPUs (Intel Xeon).", "VASP, revTPSS relaxation in a fixed cell for the elastic constants, 2 runs (2 atoms, 7×7×7 k-mesh, 1 step): 26 to 32 s each on 4 vCPUs (Intel Xeon).", "Together these used 4.1 vCPU-minutes."]}}